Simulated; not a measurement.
{"series": "CH2CHC* → CH2CC* + H*, on the clean faces of conductors", "what_changes": "the face", "about": "These values are gathered from the members' own records, and the series may have further members that aren't given here. A pair of members is compared in the methods that have both. The methods disagree on it if two put it in opposite orders, each by more than any stated margin, and it's otherwise too close to tell if one is within that margin. Signs are counted likewise. A percentage is null where the mean size is within the margin. Agreement between methods doesn't show that they're right.", "quantities": [{"quantity": "the reaction's energy, in eV", "methods_and_checks": ["Plane-wave PAW DFT. rev-vdW-DF2 made the structures and vibrations, from starts that learned potentials proposed, and r²SCAN+rVV10, optB88-vdW and RPBE are single points on those structures. optB88-vdW is close kin to rev-vdW-DF2, so their agreement shows little, and RPBE has no dispersion, so it binds large fragments too weakly. A star marks what is adsorbed. Each fragment is alone in its cell on a clean face, where a film that grows is crowded and rough. Energies are electronic, with no zero-point energy unless they say so. Against 9 binding energies of H, O and small molecules on Ru, Rh and Ir, derived from measurements, the mean absolute error was 0.33 eV (29% of the mean size) in rev-vdW-DF2, 0.49 (43%) in r²SCAN+rVV10, 0.33 (29%) in optB88-vdW and 0.29 (25%) in RPBE. In rev-vdW-DF2, all of them were too strong. RPBE's error is mostly that of NH₃ and two alkanes, which it binds too weakly or not at all. In rev-vdW-DF2, 7 differences between them of over 0.2 eV (0.61 on average) were 25% off, and 100% had the right sign. So rev-vdW-DF2 missed our pass mark (0.2 eV and 25%, with differences under 50% off and 85% right in sign). Trends between faces are barely tested. No measured case had a halogen, a precursor or a large ligand, or was on Mo or a compound."], "members": [{"member": "Al₃Ti(110)", "rev-vdW-DF2": 0.5, "r²SCAN+rVV10": 0.5, "optB88-vdW": 0.54, "RPBE": 0.59}, {"member": "Ir(211)", "rev-vdW-DF2": -0.38, "r²SCAN+rVV10": -0.5, "optB88-vdW": -0.31, "RPBE": -0.38}], "agreement": {"margin": 0.05, "all methods but RPBE": {"on_each_member's_sign": {"agree": 2, "disagree": 0}, "on_each_pair's_order": {"agree": 1, "disagree": 0}}, "all methods": {"on_each_member's_sign": {"agree": 2, "disagree": 0}, "on_each_pair's_order": {"agree": 1, "disagree": 0}}, "r²SCAN+rVV10 against rev-vdW-DF2": {"on_each_member's_sign": {"agree": 2, "disagree": 0}, "on_each_pair's_order": {"agree": 1, "disagree": 0}, "mean_difference": -0.06, "mean_absolute_difference_as_percent_of_the_mean_size": 13.6, "mean_absolute_difference_in_changes_between_members_as_percent_of_their_mean_size": 13.6}, "optB88-vdW against rev-vdW-DF2": {"on_each_member's_sign": {"agree": 2, "disagree": 0}, "on_each_pair's_order": {"agree": 1, "disagree": 0}, "mean_difference": 0.055, "mean_absolute_difference_as_percent_of_the_mean_size": 12.5, "mean_absolute_difference_in_changes_between_members_as_percent_of_their_mean_size": 3.4}, "RPBE against rev-vdW-DF2": {"on_each_member's_sign": {"agree": 2, "disagree": 0}, "on_each_pair's_order": {"agree": 1, "disagree": 0}, "mean_difference": 0.045, "mean_absolute_difference_as_percent_of_the_mean_size": 10.2, "mean_absolute_difference_in_changes_between_members_as_percent_of_their_mean_size": 10.2}}}, {"quantity": "the barrier, as the rise from the reactants to the highest of them, the top and the products, in eV", "methods_and_checks": ["Plane-wave PAW DFT. rev-vdW-DF2 made the structures and vibrations, from starts that learned potentials proposed, and r²SCAN+rVV10, optB88-vdW and RPBE are single points on those structures. optB88-vdW is close kin to rev-vdW-DF2, so their agreement shows little, and RPBE has no dispersion, so it binds large fragments too weakly. A star marks what is adsorbed. Each fragment is alone in its cell on a clean face, where a film that grows is crowded and rough. Energies are electronic, with no zero-point energy unless they say so. Against 15 barriers of small molecules on Ru, Rh, Ir and NiAl, derived from measurements (three are those of functionals that match molecular beams, one of them RPBE), the mean absolute error was 0.41 eV (46% of the mean size) in rev-vdW-DF2, 0.50 (55%) in r²SCAN+rVV10, 0.35 (39%) in optB88-vdW and 0.16 (18%) in RPBE. On average rev-vdW-DF2 put the 7 from the gas 0.56 eV (77%) too low, the 5 splittings on the surface 0.29 eV (31%) too low and the 3 recombinations 0.28 eV (22%) too high. In rev-vdW-DF2, 29 differences between them of over 0.2 eV (0.87 on average) were 58% off, and 86% had the right sign. So rev-vdW-DF2 missed our pass mark (0.2 eV and 25%, with differences under 50% off and 85% right in sign). RPBE met it. Trends between faces are barely tested. No measured case had a halogen, a precursor or a large ligand, or was on Mo or a silicide."], "members": [{"member": "Al₃Ti(110)", "rev-vdW-DF2": 1.16, "r²SCAN+rVV10": 1.19, "optB88-vdW": 1.2, "RPBE": 1.23}, {"member": "Ir(211)", "rev-vdW-DF2": 0.42, "r²SCAN+rVV10": 0.38, "optB88-vdW": 0.49, "RPBE": 0.43}], "agreement": {"margin": 0.05, "all methods but RPBE": {"on_each_member's_sign": {"agree": 2, "disagree": 0}, "on_each_pair's_order": {"agree": 1, "disagree": 0}}, "all methods": {"on_each_member's_sign": {"agree": 2, "disagree": 0}, "on_each_pair's_order": {"agree": 1, "disagree": 0}}, "r²SCAN+rVV10 against rev-vdW-DF2": {"on_each_member's_sign": {"agree": 2, "disagree": 0}, "on_each_pair's_order": {"agree": 1, "disagree": 0}, "mean_difference": -0.005, "mean_absolute_difference_as_percent_of_the_mean_size": 4.4, "mean_absolute_difference_in_changes_between_members_as_percent_of_their_mean_size": 9.5}, "optB88-vdW against rev-vdW-DF2": {"on_each_member's_sign": {"agree": 2, "disagree": 0}, "on_each_pair's_order": {"agree": 1, "disagree": 0}, "mean_difference": 0.055, "mean_absolute_difference_as_percent_of_the_mean_size": 7.0, "mean_absolute_difference_in_changes_between_members_as_percent_of_their_mean_size": 4.1}, "RPBE against rev-vdW-DF2": {"on_each_member's_sign": {"agree": 2, "disagree": 0}, "on_each_pair's_order": {"agree": 1, "disagree": 0}, "mean_difference": 0.04, "mean_absolute_difference_as_percent_of_the_mean_size": 5.1, "mean_absolute_difference_in_changes_between_members_as_percent_of_their_mean_size": 8.1}}}]}